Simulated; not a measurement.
{"formula": "NiGa2S4", "space_group": "C2", "property": "band gap", "method": {"name": "HSE06, without phonons or spin–orbit coupling", "program": "dft", "known_error": "In our tests on 44 magnetic insulators of 3d metals, HSE06 missed the measured gap, mostly an edge of absorption, by 0.7 eV on average, and was usually too wide."}, "notes": ["Whether the gap is direct is judged in the zone of the magnetic cell, which is twice as large as the crystal's primitive cell and folds its bands.", "HSE06 can open a false gap in a magnetic chalcogenide, pnictide or intermetallic compound of V, Cr, Fe, Co or Ni that is really a metal, or make a real gap far too wide: in one of our tests three times the measured one.", "The remaining notes are on the crystal's structure and ground state.", "r²SCAN can choose the wrong magnetic order, or give one to a crystal that really has none."], "structure": {"cell": {"a": 11.818, "b": 5.039, "c": 5.245, "beta": 113.43}, "sites": [["Ni", "2a", 0, 0, 0], ["Ga", "4c", 0.249, 0.4702, 0.2469], ["S", "4c", 0.1201, 0.7153, 0.8764], ["S", "4c", 0.1235, 0.2181, 0.3874]], "relaxed_in": "r²SCAN", "starting_structure": "a calculated one from the Alexandria database"}, "values": {"band_gap_eV": 2.21, "gap_type": "indirect", "least_direct_gap_eV": 2.38}, "measured": ["Measured on Ga2NiS4 (P-3m1): band gap 1.6 eV (0 K, indirect absorption edge against temperature).", "Measured on NiGa2S4 (trigonal layered, P-3m1): optical gap 1.5 eV (single crystal, reflectance with Kramers-Kronig analysis).", "Measured on Ga2NiS4 (P-3m1): smallest direct gap 1.71 eV (0 K, direct absorption edge against temperature)."], "ground_state": {"method": "r²SCAN", "program": "dft", "energy_above_hull_meV_per_atom": 53, "band_gap_eV": 0.67, "magnetic_order": "antiferromagnetic"}, "notes_on_the_results": {"notes": ["The remaining notes are on the crystal's structure and ground state.", "The crystal's relaxation began in space group I-42m with 7 atoms in the primitive cell, and didn't keep that symmetry.", "The crystal lies 53 meV per atom above another structure of this formula, one from the Materials Project in space group P-3m1."]}, "run_times": {"this_property": ["HSE06 single point with band energies (14 atoms, 30 k-points, bands at 8 k-points, spin-polarised): 1.8 min on 16 vCPUs (Intel Xeon).", "PBEsol+U single point (14 atoms, 12 k-points, spin-polarised): 12 s on 4 vCPUs (Intel Xeon).", "PBEsol+U single point (14 atoms, 12 k-points, spin-polarised): 8 s on 16 vCPUs (Intel Xeon).", "PBEsol+U search for the lowest filling of the orbitals (14 atoms, 12 k-points, spin-polarised, light settings): 16 s on 4 vCPUs (Intel Xeon).", "HSE06 single point with band energies (14 atoms, 30 k-points, bands at 8 k-points, spin-polarised): 8.6 min on 16 vCPUs (Intel Xeon).", "Together these used 2.8 vCPU-hours."]}}